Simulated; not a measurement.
{"material": "amorphous SiO₂/largely crystalline HfO₂ with an oxide layer of 75% Ge and 25% Pa", "family": "dipole layers between amorphous silica and largely crystalline hafnia", "design": {"dopant": "Pa", "codopant": "Ge", "share": 75}, "added_cations_1e14_per_cm2": {"Ge": 5.44, "Pa": 1.81}, "method": "Learned potentials made this structure. NEP89 quenched the two films, and PET-MAD relaxed them, and then, with every mass set to 25 u, melted the middle of the stack at 5000 K, held it at 3200 K for 4.5 ps, cooled it to 1400 K in 9 ps and then to 100 K, and relaxed it. r²SCAN at 500 eV (PAW, Γ point, dipole correction) then relaxed it for up to 12 steps, towards 0.12 eV/Å. Atoms tagged 0 stayed where the potentials put them, and those tagged 2 moved as one body. The undoped stacks' and crystalline oxides' values were calculated beforehand in the DFT code, with the same PAW files. A threshold shift is the vacuum step of a blank, which is the same stack with a layer of HfO₂, less this stack's.", "check_against_measurements": "This method missed its check: for six elements, differences between mean shifts were 0.32 V off, where 0.25 was allowed and predicting no change gives 0.44. That supports a large change's direction, and not its size. The other quantities are unchecked. No measured shift was compared for Ge. No measured shift was compared for Pa.", "limits": "There is no silicon channel, gate metal or fixed charge, and the layer was put at the interface by hand. The potentials have no explicit long-range electrostatics. PET-MAD's energies favour large dipoles more than r²SCAN's do, so it probably exaggerates differences between layers. The slab's free faces can set its gap. The melt's height is fixed by an assumed volume for each oxide, which the added thickness mostly repeats.", "note": "This is one small glass. Its step scatters from glass to glass by 0.6 to 1.2 V, depending on the layer, so only the mean of many is a prediction. A state's shares are as the DFT code divides it among the atoms, and another division would give other shares.", "zero_of_the_shifts": "The blank only adds HfO₂ to HfO₂, which should shift nothing, yet its vacuum step lies 0.26 ± 0.05 V from that of the stack with no layer, for an unknown cause. So the zero of these shifts is unsure by about that much, and those from the blank were mostly more negative than the measured ones. This layer's mean shift is negative from the blank and positive from the stack with no layer, so the calculation doesn't show which way it moves a threshold.", "threshold_shift_of_all_cells_V": {"mean": -0.126, "standard_error": 0.066, "cells": 125, "mean_from_the_stack_with_no_layer": 0.135}, "r2SCAN": {"vacuum_step_hafnia_less_silica_eV": -2.3, "slab_gap_eV": 3.012, "highest_filled_state_shares": {"O": 0.95, "Si": 0.01, "Hf": 0.01, "Ge": 0.01, "Pa": 0.01}, "lowest_empty_state_shares": {"O": 0.16, "Si": 0.0, "Hf": 0.04, "Ge": 0.0, "Pa": 0.79}, "threshold_shift_V": 0.61, "largest_force_left_eV_per_angstrom": 0.103, "dopants": {"Ge": {"effective_coordination_number": 3.93, "oxygen_bond_angstrom": 1.756, "share_of_its_oxygens_on_Si": 0.29, "share_of_its_oxygens_on_Hf": 0.43}, "Pa": {"effective_coordination_number": 6.27, "oxygen_bond_angstrom": 2.196, "share_of_its_oxygens_on_Si": 0.23, "share_of_its_oxygens_on_Hf": 0.46}}, "Si_O_Si_bridges": 43, "oxygens_on_one_Si": 10, "O_O_bonds": 0}, "structure_from_the_learned_potentials": {"cell_angstrom": [10.5, 10.5, 29.0], "elements": "O O O O O O O O O Si O O Si Si O Si Si Si O O O O O O O Si O O O O O Si O O O O O O O O O O Si Si Si O Si O O O Si O O O Si Si O O Si Si Si O Si O Si Si O O Si O Si Si O Hf O O O O O O O Hf Hf O O O Hf Hf O Hf O O O Hf Hf O Hf O O O Hf O O O O O O Hf O O O O Hf O O Hf O Hf Hf O O O O Hf O Hf O O O O O Hf O Hf Hf O Hf Hf O Hf O Hf O O O O O Ge Ge O Pa O O O O O Ge O Ge O Ge O O Ge O O Pa O O", "tags": "1001000100101011101011011101100011011110001100100000001011101111101100002221211212211121211222111111121212112122211111221221121112222212212221221111111111111111111111111", "positions_angstrom": [[2.352, 1.533, 12.335], [7.977, 2.748, 6.724], [0.426, 9.484, 7.307], [1.212, 8.868, 10.142], [2.584, 2.646, 5.597], [4.185, 0.449, 6.058], [9.515, 9.741, 5.12], [1.919, 5.376, 9.908], [2.039, 4.202, 7.623], [7.746, 1.691, 7.92], [9.356, 9.413, 9.616], [6.371, 1.012, 7.463], [2.061, 1.238, 9.366], [0.568, 9.525, 5.68], [3.434, 4.564, 15.503], [5.492, 5.661, 9.385], [2.152, 3.997, 10.768], [9.56, 9.828, 8.094], [5.115, 1.615, 11.511], [1.297, 8.131, 5.183], [8.619, 6.222, 9.929], [0.574, 0.855, 9.96], [8.597, 4.931, 5.483], [8.093, 8.26, 11.701], [7.258, 1.773, 9.577], [3.858, 2.301, 12.344], [0.085, 3.268, 6.095], [5.564, 5.285, 13.505], [5.996, 7.228, 9.338], [8.351, 9.051, 7.339], [9.152, 0.88, 7.924], [5.559, 10.349, 6.716], [3.481, 3.783, 11.714], [10.419, 6.898, 11.752], [2.138, 6.81, 7.358], [2.34, 2.761, 9.732], [5.973, 9.918, 10.25], [4.089, 2.468, 13.963], [0.826, 3.794, 11.677], [9.245, 4.48, 8.067], [2.243, 1.184, 7.749], [7.773, 6.522, 7.434], [8.82, 6.817, 11.439], [2.704, 9.179, 10.71], [9.147, 3.828, 6.558], [1.614, 5.299, 5.3], [3.019, 3.09, 15.069], [8.038, 7.598, 5.097], [1.598, 0.23, 5.347], [6.657, 4.666, 8.694], [1.607, 3.85, 6.105], [4.051, 5.562, 8.617], [10.165, 6.702, 6.463], [6.602, 9.758, 5.576], [6.446, 0.904, 10.758], [1.216, 6.734, 6.023], [2.412, 8.814, 12.271], [7.073, 3.445, 12.542], [5.308, 8.7, 9.417], [2.69, 1.112, 6.18], [6.528, 4.962, 12.277], [2.529, 6.274, 13.154], [8.368, 9.68, 12.451], [3.05, 0.176, 10.119], [0.051, 9.927, 10.568], [8.066, 5.465, 8.614], [5.65, 5.222, 10.933], [7.377, 1.958, 15.389], [8.619, 6.443, 6.061], [5.19, 9.317, 7.948], [2.451, 5.576, 8.371], [8.099, 9.102, 5.727], [5.611, 3.954, 22.086], [4.141, 7.455, 23.473], [2.845, 2.208, 23.848], [4.222, 5.838, 19.904], [5.288, 9.204, 23.898], [9.398, 8.895, 19.504], [10.136, 3.609, 18.875], [8.14, 3.956, 21.896], [7.497, 3.351, 17.924], [6.727, 5.704, 22.376], [1.477, 2.208, 22.373], [4.445, 2.238, 20.237], [2.028, 4.267, 18.162], [8.019, 9.574, 14.027], [1.478, 9.206, 22.371], [0.498, 5.588, 18.62], [0.039, 2.204, 23.9], [3.32, 0.468, 19.846], [2.746, 2.199, 16.417], [2.846, 9.209, 23.845], [2.844, 5.711, 23.847], [4.141, 0.455, 23.476], [8.401, 4.118, 19.717], [4.847, 0.559, 18.345], [5.819, 2.23, 18.766], [1.52, 3.191, 14.42], [6.862, 7.465, 18.372], [1.401, 7.447, 18.531], [5.652, 9.129, 18.304], [2.891, 7.456, 21.888], [1.759, 9.284, 20.298], [5.286, 5.704, 23.898], [1.921, 2.241, 20.05], [8.095, 5.708, 23.852], [6.948, 5.545, 20.101], [8.298, 3.02, 13.996], [0.361, 3.957, 22.086], [6.967, 9.311, 20.133], [0.362, 7.457, 22.085], [0.039, 9.206, 23.898], [9.392, 7.456, 23.478], [7.503, 0.789, 18.058], [7.318, 2.213, 20.242], [5.513, 5.926, 18.222], [8.733, 4.523, 15.207], [0.633, 9.416, 18.545], [4.14, 3.954, 23.476], [8.141, 0.456, 21.894], [9.877, 2.005, 16.554], [8.097, 2.208, 23.853], [8.142, 7.455, 21.894], [3.264, 4.027, 19.811], [1.756, 5.62, 20.286], [6.728, 2.207, 22.378], [4.266, 9.18, 19.996], [6.351, 9.328, 16.468], [2.689, 7.573, 15.789], [2.891, 0.457, 21.89], [5.613, 0.457, 22.086], [9.394, 0.455, 23.477], [0.362, 0.456, 22.082], [1.476, 5.708, 22.372], [3.044, 7.517, 19.774], [5.288, 2.205, 23.903], [6.729, 9.206, 22.376], [8.414, 0.263, 19.814], [5.615, 7.455, 22.085], [9.391, 3.956, 23.48], [8.097, 9.209, 23.851], [8.236, 7.274, 19.77], [2.888, 3.957, 21.892], [0.038, 5.707, 23.901], [8.824, 5.806, 17.974], [3.875, 8.282, 10.082], [2.141, 0.263, 18.194], [8.92, 5.947, 16.171], [6.98, 8.547, 15.042], [5.581, 8.026, 14.167], [1.112, 2.227, 17.825], [7.944, 5.798, 12.356], [7.539, 0.483, 11.902], [9.967, 9.985, 12.07], [0.213, 6.211, 16.417], [5.6, 5.975, 16.307], [1.315, 7.433, 12.746], [9.6, 5.803, 20.2], [0.98, 7.754, 15.751], [9.849, 2.09, 13.253], [0.979, 2.543, 12.906], [4.85, 3.919, 18.364], [4.313, 7.602, 18.094], [8.188, 2.006, 16.909], [10.157, 0.753, 19.015], [0.286, 9.07, 16.656], [4.197, 6.393, 14.683], [0.382, 7.947, 14.135], [8.206, 7.351, 15.513]]}, "structure_after_r2SCAN": {"cell_angstrom": [10.5, 10.5, 29.0], "elements": "O O O O O O O O O Si O O Si Si O Si Si Si O O O O O O O Si O O O O O Si O O O O O O O O O O Si Si Si O Si O O O Si O O O Si Si O O Si Si Si O Si O Si Si O O Si O Si Si O Hf O O O O O O O Hf Hf O O O Hf Hf O Hf O O O Hf Hf O Hf O O O Hf O O O O O O Hf O O O O Hf O O Hf O Hf Hf O O O O Hf O Hf O O O O O Hf O Hf Hf O Hf Hf O Hf O Hf O O O O O Ge Ge O Pa O O O O O Ge O Ge O Ge O O Ge O O Pa O O", "tags": "1001000100101011101011011101100011011110001100100000001011101111101100002221211212211121211222111111121212112122211111221221121112222212212221221111111111111111111111111", "positions_angstrom": [[2.486, 1.541, 12.363], [7.977, 2.748, 6.724], [0.426, 9.484, 7.307], [1.295, 8.887, 10.095], [2.584, 2.646, 5.597], [4.185, 0.449, 6.058], [9.515, 9.741, 5.12], [1.944, 5.385, 9.917], [2.039, 4.202, 7.623], [7.746, 1.691, 7.92], [9.415, 9.413, 9.621], [6.371, 1.012, 7.463], [2.11, 1.261, 9.355], [0.568, 9.525, 5.68], [3.701, 4.656, 15.425], [5.503, 5.671, 9.371], [2.229, 4.01, 10.761], [9.56, 9.828, 8.094], [5.217, 1.611, 11.486], [1.297, 8.131, 5.183], [8.66, 6.226, 9.923], [0.631, 0.879, 9.948], [8.597, 4.931, 5.483], [8.217, 8.259, 11.726], [7.294, 1.796, 9.563], [3.984, 2.317, 12.309], [0.085, 3.268, 6.095], [5.73, 5.244, 13.479], [6.026, 7.226, 9.313], [8.351, 9.051, 7.339], [9.152, 0.88, 7.924], [5.559, 10.349, 6.716], [3.586, 3.786, 11.666], [10.531, 6.9, 11.751], [2.138, 6.81, 7.358], [2.398, 2.779, 9.726], [6.066, 9.912, 10.227], [4.292, 2.522, 13.906], [0.938, 3.81, 11.718], [9.245, 4.48, 8.067], [2.243, 1.184, 7.749], [7.773, 6.522, 7.434], [8.931, 6.821, 11.424], [2.773, 9.217, 10.683], [9.147, 3.828, 6.558], [1.614, 5.299, 5.3], [3.266, 3.179, 15.014], [8.038, 7.598, 5.097], [1.598, 0.23, 5.347], [6.657, 4.666, 8.694], [1.607, 3.85, 6.105], [4.051, 5.562, 8.617], [10.165, 6.702, 6.463], [6.602, 9.758, 5.576], [6.535, 0.896, 10.738], [1.216, 6.734, 6.023], [2.469, 8.873, 12.244], [7.226, 3.434, 12.455], [5.367, 8.707, 9.409], [2.69, 1.112, 6.18], [6.658, 4.946, 12.216], [2.714, 6.337, 13.122], [8.513, 9.708, 12.416], [3.12, 0.21, 10.1], [0.134, 9.942, 10.529], [8.066, 5.465, 8.614], [5.729, 5.262, 10.928], [7.693, 2.138, 15.39], [8.619, 6.443, 6.061], [5.19, 9.317, 7.948], [2.451, 5.576, 8.371], [8.099, 9.102, 5.727], [6.14, 4.055, 22.059], [4.67, 7.555, 23.447], [3.374, 2.308, 23.822], [4.703, 5.928, 19.863], [5.816, 9.305, 23.872], [9.856, 8.992, 19.446], [10.585, 3.729, 18.852], [8.669, 4.056, 21.869], [7.933, 3.479, 17.914], [7.256, 5.805, 22.35], [2.005, 2.308, 22.347], [4.92, 2.338, 20.216], [2.46, 4.346, 18.153], [8.261, 9.656, 14.011], [2.007, 9.307, 22.344], [0.953, 5.691, 18.6], [0.568, 2.305, 23.873], [3.79, 0.558, 19.809], [3.048, 2.296, 16.375], [3.375, 9.31, 23.819], [3.373, 5.811, 23.821], [4.67, 0.555, 23.449], [8.86, 4.233, 19.695], [5.298, 0.655, 18.327], [6.267, 2.328, 18.74], [1.751, 3.279, 14.412], [7.287, 7.552, 18.341], [1.867, 7.541, 18.504], [6.088, 9.212, 18.284], [3.42, 7.557, 21.862], [2.245, 9.374, 20.271], [5.814, 5.804, 23.872], [2.393, 2.339, 20.021], [8.624, 5.808, 23.826], [7.436, 5.657, 20.116], [8.496, 3.215, 13.935], [0.89, 4.058, 22.06], [7.454, 9.404, 20.111], [0.891, 7.557, 22.059], [0.568, 9.307, 23.872], [9.92, 7.556, 23.452], [7.962, 0.904, 18.018], [7.787, 2.31, 20.218], [5.945, 6.017, 18.136], [9.047, 4.668, 15.18], [1.098, 9.488, 18.526], [4.668, 4.054, 23.45], [8.67, 0.557, 21.868], [10.286, 2.135, 16.587], [8.626, 2.309, 23.827], [8.671, 7.556, 21.868], [3.737, 4.127, 19.772], [2.244, 5.729, 20.258], [7.257, 2.307, 22.352], [4.742, 9.275, 19.983], [6.684, 9.43, 16.43], [3.024, 7.695, 15.699], [3.419, 0.557, 21.863], [6.142, 0.557, 22.06], [9.922, 0.555, 23.451], [0.891, 0.557, 22.056], [2.005, 5.808, 22.346], [3.521, 7.6, 19.741], [5.816, 2.306, 23.877], [7.258, 9.306, 22.349], [8.869, 0.367, 19.766], [6.144, 7.556, 22.059], [9.92, 4.056, 23.454], [8.625, 9.309, 23.825], [8.689, 7.378, 19.728], [3.417, 4.057, 21.866], [0.567, 5.807, 23.874], [9.227, 5.901, 17.974], [3.949, 8.301, 10.107], [2.571, 0.378, 18.185], [9.295, 6.061, 16.168], [7.297, 8.6, 15.032], [5.937, 7.985, 14.163], [1.522, 2.313, 17.848], [8.082, 5.775, 12.354], [7.649, 0.472, 11.855], [10.099, 10.009, 12.045], [0.591, 6.312, 16.414], [5.894, 6.044, 16.251], [1.453, 7.443, 12.704], [10.08, 5.927, 20.166], [1.316, 7.849, 15.698], [10.006, 2.157, 13.314], [1.146, 2.572, 12.948], [5.287, 4.003, 18.326], [4.738, 7.701, 18.06], [8.591, 2.151, 16.857], [10.622, 0.844, 18.991], [0.687, 9.162, 16.646], [4.454, 6.456, 14.6], [0.575, 7.951, 14.137], [8.565, 7.494, 15.606]]}, "run_times": ["melt and quench of 2 cells with the learned potential PET-MAD, 64 runs (169 atoms): 3,075 to 6,263 s each on 4 vCPUs (AMD EPYC, Intel Xeon).", "r²SCAN relaxation, 128 runs (169 atoms): 196 to 2,552 s each on 16 vCPUs (AMD EPYC, Intel Xeon).", "HSE06 single point, 4 runs (169 atoms): 433 to 587 s each on 16 vCPUs (AMD EPYC)."]}